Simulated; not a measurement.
{"formula": "Co2NiZnN", "space_group": "P4/mmm", "property": "optical response and colour of a metal", "method": {"name": "r²SCAN", "program": "dft", "known_error": "In our tests on 21 metals, its reflectance near 633 nm missed the measured one by 4 percentage points in the median, but by 19 to 28 in copper, TiN and AuAl₂, and in an earlier test by 38 in VN."}, "notes": ["The spectrum is that of independent particles, without local fields or spin–orbit coupling. The free electrons' damping isn't calculated, but taken as 0.1 eV. The transitions between bands are smeared by 0.1 eV, and their lifetimes, which would smooth peaks and dips, are left out.", "A reflectance is a flat surface's at normal incidence, and the colour is that of its mirror reflection in daylight. They and ε are means over polarisations. The film is free-standing and has that mean ε, and the sunlight is AM1.5G. The sphere is far smaller than the wavelength, and a value for a range is a mean over photon energy. The dip is the lowest clear local minimum from 390 to 750 nm, and its place is only rough.", "These are the figures of the magnetic order that is given, and can change much with that order. The plasma energy and colour can be far off if the moments are false.", "The lowest plasmon is taken as the first energy at which ε₁ rises through zero with an ε₂ under 2, or under 5 if that zero is sharp. The strongest peak of energy loss can lie far higher. Over 8 eV ε₁ often grazes zero, so the plasmon can be many eV wide, and another zero could have counted. Its energy hasn't been tested against measurement.", "The remaining notes are on the crystal's structure and ground state.", "r²SCAN can give a metal moments that are too large, or that the real one lacks, and can choose the wrong order.", "r²SCAN puts the magnetic metals Cr, Fe and Co too low in energy beside many of their compounds, so this crystal's energy above the hull may be too high."], "values": {"unscreened_plasma_energy_of_free_electrons_eV": 2.99, "least_unscreened_plasma_energy_over_polarisations_eV": 2.93, "polarisation_of_plasmon_and_onset": "none, as they are those of the mean ε", "lowest_plasmon_eV": 13.89, "interband_onset_eV": null, "reflectance_percent": {"450 nm": 37, "550 nm": 47, "633 nm": 51, "650 nm": 51}, "permittivity_at_633_nm": {"ε1": 2.9, "ε2": 20}, "dip_in_reflectance": {"wavelength_nm": 430, "reflectance_percent": 36}, "interband_ε2": {"0.5 eV": 37, "0.75 eV": 32, "1 eV": 20, "1.25 eV": 18, "1.5 eV": 17, "2 eV": 19, "3 eV": 11, "5 eV": 13}, "colour_CIELAB": {"L*": 74, "a*": 2, "b*": 10, "C*": 11}, "sunlight_absorbed_by_an_opaque_piece_percent": 52, "daylight_through_a_10_nm_film_percent": 31, "width_of_hyperbolic_range_eV": 0.0, "absorption_of_a_small_sphere_in_water_um2_per_um3": {"400 to 700 nm": 15, "700 to 1350 nm": 5.8}, "mean_interband_ε2_from_800_to_2500_nm": 24}, "structure": {"cell": {"a": 3.729, "c": 3.741}, "sites": [["Co", "2e", 0, 0.5, 0.5], ["Ni", "1a", 0, 0, 0], ["Zn", "1c", 0.5, 0.5, 0], ["N", "1b", 0, 0, 0.5]], "relaxed_in": "r²SCAN", "starting_structure": "a calculated one from the Alexandria database"}, "ground_state": {"method": "r²SCAN", "program": "dft", "energy_above_hull_meV_per_atom": 16, "magnetic_order": "ferromagnetic"}, "notes_on_the_results": {"notes": ["The free electrons' plasma energy is 2.99 eV (3.0 across c and 2.9 along c). The mean ε₁ first rises through zero at 0.62 eV, but with an ε₂ of 36 that is too damped to count as a plasmon. The lowest zero that is sharp, or has little loss, is the plasmon at 13.89 eV.", "Up to 8 eV, the mean ε₂ of the transitions between bands has local peaks of 21 at 1.8 eV and 13 at 5.0 eV. It is already over 1 at 0.3 eV, the lowest energy that is looked at, so no onset is given. A clear window, in which it stays under 1 just above the plasmon, is looked for only where the plasmon lies under 5 eV.", "At 633 nm, depending on the polarisation, it reflects 53% across c and 47% along c, a contrast of 6 points.", "The absorption of a small sphere of it in water has no strong, clear peak between 0.5 and 5 eV, but rises to 37 μm² per μm³ by 5 eV. The sphere's plasmon needs ε₁ near −3.5 and a small ε₂.", "From 0.45 eV to 1.27 eV, ε₁ is negative for one polarisation and positive for another, and that is the widest of several such stretches. But to count as hyperbolic it has to be larger in size than ε₂ in both, and no such range is 0.05 eV wide. Within that stretch it comes nearest at 1.00 eV, where ε is 7.9 + 18i across c and −9.3 + 28i along c."]}, "run_times": {"this_property": ["r²SCAN single point with independent-particle optics (5 atoms, 1,694 k-points, 847-point k-mesh for the optics, 71 bands, k·p interpolation between the k-points, spin-polarised): 73 s on 4 vCPUs (AMD EPYC)."]}}